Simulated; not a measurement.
{"material": "Cu(111) on WSi-ended W₅Si₃(110) (W₅Si₃ structure)", "family": "metal films on silicides and a germanide", "design": {"metal": "Cu(111)", "substrate": "W5Si3(110):WSi"}, "interface": "Cu(111) on WSi-ended W₅Si₃(110) (W₅Si₃ structure)", "metal_structure": "fcc", "model": "A clean film on a clean face, at 0 K. It is strained to a common cell with at least six of its atoms to a layer, and never to a smaller one or a multiple of that, even where the two lattices match, so it usually meets the face at many different sites. The work of adhesion is the work to part them, or twice the metal's surface energy if that is less. The contact angle follows from it by the Young–Dupré equation.", "method": "r²SCAN+rVV10 with PAW at 450 eV, in the DFT code. The learned potential PET-MAD searched for the face's reconstruction and the film's placing, and DFT relaxed the lowest that it found, with the ceramic's lower half held and the film's outer layers rigid. There is no dipole correction. Each material's crystal and surface energy, and an insulator's band edges, were calculated once beforehand, and aren't among this design's timed runs.", "check_against_measurements": {"summary": "No measurement of wetting was found for these crystals, so the values are unchecked. On insulating oxides and halides, the same method's changes were 0.73 J/m² off, against 0.84 for predicting none.", "properties": {}}, "warnings": ["This face's ending names its highest atoms, or an ionic crystal's highest cation, which needn't make up its whole outer plane."], "caution": "Some of these results are doubtful; see the notes after them.", "work_of_adhesion_J_per_m2": 3.71, "work_to_part_J_per_m2": 3.74, "work_to_part_before_sides_relax_J_per_m2": 4.63, "work_to_part_by_PET_MAD_J_per_m2": 3.07, "given_back_as_sides_relax_J_per_m2": {"film": 0.77, "ceramic": 0.13}, "contact_angle_degrees": 0, "metal_surface_energy_J_per_m2": 1.85, "ceramic_surface_energy_mean_of_both_faces_J_per_m2": 2.75, "first_layer_above_highest_ceramic_atom_angstrom": 1.86, "first_layer_to_nearest_ceramic_atom": {"Cu–W": {"least_angstrom": 2.42, "mean_angstrom": 2.64, "film_atoms": 12, "film_atoms_near_the_least": 10, "near_means_within_angstrom": 0.35}, "Cu–Si": {"least_angstrom": 2.38, "mean_angstrom": 3.07, "film_atoms": 12, "film_atoms_near_the_least": 6, "near_means_within_angstrom": 0.35}}, "in_the_top_angstrom_of_a_cell_of_the_bare_face": "1 Si and 2 W", "area_angstrom2": 66.9, "film_principal_strains": [0.0378, -0.0209], "angle_as_laid_between_film_shortest_in_plane_bond_and_face_shortest_repeat_degrees": 0.0, "k_mesh": [5, 2, 1], "crystals": ["W₅Si₃ is indexed in I4/mcm, with a = 9.601 Å, c = 4.930 Å, as DFT relaxed it. It started from the Materials Project's entry mp-31219, which PET-MAD relaxed first."], "structure_relaxed_by_PET_MAD": {"cell_angstrom": [[1.683, -4.634, 0.0], [12.762, 4.634, 0.0], [0.0, 0.0, 31.742]], "elements": ["W", "W", "W", "W", "Si", "Si", "W", "W", "W", "W", "Si", "Si", "Si", "Si", "W", "W", "W", "W", "W", "W", "W", "W", "Si", "Si", "W", "W", "W", "W", "Si", "Si", "Si", "Si", "W", "W", "W", "W", "Si", "Si", "W", "W", "W", "W", "Si", "Si", "Si", "Si", "W", "W", "W", "W", "W", "W", "W", "W", "Si", "Si", "W", "W", "W", "W", "Si", "Si", "Si", "Si", "Cu", "Cu", "Cu", "Cu", "Cu", "Cu", "Cu", "Cu", "Cu", "Cu", "Cu", "Cu", "Cu", "Cu", "Cu", "Cu", "Cu", "Cu", "Cu", "Cu", "Cu", "Cu", "Cu", "Cu", "Cu", "Cu", "Cu", "Cu", "Cu", "Cu", "Cu", "Cu", "Cu", "Cu", "Cu", "Cu", "Cu", "Cu", "Cu", "Cu", "Cu", "Cu", "Cu", "Cu", "Cu", "Cu", "Cu", "Cu"], "positions_angstrom": [[9.106, 0.649, 18.041], [3.547, -3.929, 18.041], [11.694, 1.603, 17.893], [6.145, -3.006, 17.892], [11.284, -1.21, 18.081], [4.028, -1.117, 18.081], [13.495, -0.33, 17.09], [6.282, -0.357, 17.091], [8.999, -2.006, 17.135], [1.76, -1.96, 17.136], [8.265, 0.365, 15.701], [2.719, -4.252, 15.702], [12.587, 1.954, 15.643], [5.368, 1.948, 15.643], [9.989, 2.315, 15.684], [4.441, -2.306, 15.692], [10.835, -0.016, 15.691], [3.611, 0.0, 15.684], [9.023, -1.978, 14.339], [1.795, -1.964, 14.34], [11.822, 4.298, 14.345], [6.285, -0.343, 14.345], [9.578, 3.472, 13.397], [4.038, -1.16, 13.398], [11.691, 1.62, 13.291], [4.467, 1.623, 13.291], [9.135, 0.687, 13.303], [3.592, -3.939, 13.303], [1.263, -3.473, 12.292], [6.803, 1.158, 12.292], [0.42, -1.158, 12.293], [7.645, -1.16, 12.292], [9.972, -1.624, 11.274], [2.75, -1.624, 11.274], [10.854, 3.941, 11.274], [5.314, -0.693, 11.274], [10.413, 1.159, 11.167], [3.19, 1.159, 11.167], [12.662, 1.975, 10.247], [7.122, -2.659, 10.247], [8.164, 0.342, 10.247], [0.942, 0.342, 10.247], [9.106, -1.939, 8.897], [1.884, -1.939, 8.897], [13.403, -0.378, 8.897], [6.18, -0.378, 8.897], [10.831, 0.008, 8.89], [3.608, 0.008, 8.89], [9.996, 2.309, 8.89], [4.456, -2.325, 8.89], [8.205, 0.357, 7.539], [2.666, -4.277, 7.539], [12.621, 1.96, 7.539], [7.081, -2.674, 7.539], [10.413, 1.159, 6.473], [4.873, -3.475, 6.473], [10.852, 3.94, 6.581], [5.313, -0.694, 6.581], [9.974, -1.622, 6.581], [2.752, -1.622, 6.581], [13.183, 3.476, 5.501], [7.643, -1.159, 5.501], [1.263, -3.476, 5.5], [6.803, 1.159, 5.5], [13.787, 1.117, 19.456], [14.571, -1.195, 19.463], [16.027, 0.686, 20.478], [17.811, 2.682, 20.07], [16.97, -1.608, 19.896], [18.547, 0.347, 20.11], [20.199, 3.345, 19.454], [21.643, 5.109, 20.477], [21.001, 0.989, 19.465], [22.578, 2.843, 19.895], [11.536, 0.084, 20.07], [12.278, -2.287, 20.111], [12.127, 1.374, 22.042], [12.971, -0.954, 22.039], [14.526, 0.943, 22.188], [16.441, 2.61, 22.128], [15.506, -1.364, 21.973], [17.404, 0.288, 22.276], [19.091, 2.085, 22.045], [20.655, 3.958, 22.193], [19.93, -0.224, 22.036], [21.606, 1.719, 21.969], [23.194, 3.902, 22.127], [24.123, 1.666, 22.276], [10.854, 0.657, 24.186], [11.696, -1.66, 24.186], [13.402, 0.271, 24.186], [15.108, 2.202, 24.186], [14.243, -2.046, 24.186], [15.95, -0.115, 24.186], [17.656, 1.816, 24.186], [19.362, 3.747, 24.186], [18.497, -0.501, 24.186], [20.204, 1.43, 24.186], [21.91, 3.361, 24.186], [22.751, 1.044, 24.186], [13.69, 1.687, 26.242], [14.532, -0.63, 26.242], [16.238, 1.301, 26.242], [17.944, 3.232, 26.242], [17.079, -1.016, 26.242], [18.786, 0.915, 26.242], [20.492, 2.846, 26.242], [22.198, 4.777, 26.242], [21.333, 0.529, 26.242], [23.04, 2.46, 26.242], [11.984, -0.244, 26.242], [12.825, -2.561, 26.242]]}, "structure_relaxed_by_DFT": {"cell_angstrom": [[1.683, -4.634, 0.0], [12.762, 4.634, 0.0], [0.0, 0.0, 31.742]], "elements": ["W", "W", "W", "W", "Si", "Si", "W", "W", "W", "W", "Si", "Si", "Si", "Si", "W", "W", "W", "W", "W", "W", "W", "W", "Si", "Si", "W", "W", "W", "W", "Si", "Si", "Si", "Si", "W", "W", "W", "W", "Si", "Si", "W", "W", "W", "W", "Si", "Si", "Si", "Si", "W", "W", "W", "W", "W", "W", "W", "W", "Si", "Si", "W", "W", "W", "W", "Si", "Si", "Si", "Si", "Cu", "Cu", "Cu", "Cu", "Cu", "Cu", "Cu", "Cu", "Cu", "Cu", "Cu", "Cu", "Cu", "Cu", "Cu", "Cu", "Cu", "Cu", "Cu", "Cu", "Cu", "Cu", "Cu", "Cu", "Cu", "Cu", "Cu", "Cu", "Cu", "Cu", "Cu", "Cu", "Cu", "Cu", "Cu", "Cu", "Cu", "Cu", "Cu", "Cu", "Cu", "Cu", "Cu", "Cu", "Cu", "Cu", "Cu", "Cu"], "positions_angstrom": [[9.124, 0.671, 17.986], [3.573, -3.93, 17.986], [11.685, 1.602, 17.864], [6.134, -3.003, 17.864], [11.276, -1.206, 17.996], [4.019, -1.111, 17.995], [13.534, -0.307, 17.103], [6.329, -0.352, 17.104], [8.953, -2.02, 17.127], [1.716, -1.978, 17.127], [8.271, 0.365, 15.681], [2.722, -4.246, 15.681], [12.578, 1.952, 15.618], [5.361, 1.937, 15.618], [9.997, 2.319, 15.649], [4.45, -2.301, 15.649], [10.844, -0.017, 15.648], [3.617, -0.001, 15.648], [9.03, -1.977, 14.344], [1.802, -1.96, 14.344], [11.816, 4.295, 14.337], [6.28, -0.349, 14.338], [9.576, 3.473, 13.379], [4.034, -1.155, 13.379], [11.692, 1.624, 13.281], [4.47, 1.622, 13.281], [9.122, 0.685, 13.292], [3.579, -3.942, 13.292], [1.261, -3.474, 12.289], [6.802, 1.156, 12.289], [0.419, -1.157, 12.289], [7.644, -1.161, 12.289], [9.972, -1.624, 11.274], [2.75, -1.624, 11.274], [10.854, 3.941, 11.274], [5.314, -0.693, 11.274], [10.413, 1.159, 11.167], [3.19, 1.159, 11.167], [12.662, 1.975, 10.247], [7.122, -2.659, 10.247], [8.164, 0.342, 10.247], [0.942, 0.342, 10.247], [9.106, -1.939, 8.897], [1.884, -1.939, 8.897], [13.403, -0.378, 8.897], [6.18, -0.378, 8.897], [10.831, 0.008, 8.89], [3.608, 0.008, 8.89], [9.996, 2.309, 8.89], [4.456, -2.325, 8.89], [8.205, 0.357, 7.539], [2.666, -4.277, 7.539], [12.621, 1.96, 7.539], [7.081, -2.674, 7.539], [10.413, 1.159, 6.473], [4.873, -3.475, 6.473], [10.852, 3.94, 6.581], [5.313, -0.694, 6.581], [9.974, -1.622, 6.581], [2.752, -1.622, 6.581], [13.183, 3.476, 5.501], [7.643, -1.159, 5.501], [1.263, -3.476, 5.5], [6.803, 1.159, 5.5], [13.79, 1.141, 19.451], [14.574, -1.189, 19.455], [16.047, 0.711, 20.388], [17.821, 2.711, 19.988], [16.993, -1.577, 19.813], [18.564, 0.364, 20.048], [20.216, 3.336, 19.449], [21.672, 5.11, 20.388], [21.004, 0.991, 19.456], [22.611, 2.839, 19.814], [11.552, 0.083, 19.987], [12.299, -2.275, 20.048], [12.164, 1.37, 21.946], [12.999, -0.959, 21.966], [14.561, 0.935, 22.101], [16.465, 2.619, 22.042], [15.537, -1.368, 21.913], [17.413, 0.296, 22.184], [19.117, 2.11, 21.945], [20.677, 3.982, 22.099], [19.945, -0.201, 21.966], [21.631, 1.741, 21.916], [23.218, 3.913, 22.041], [24.138, 1.669, 22.184], [10.865, 0.661, 24.083], [11.706, -1.656, 24.083], [13.412, 0.275, 24.083], [15.119, 2.206, 24.083], [14.254, -2.042, 24.083], [15.96, -0.111, 24.083], [17.666, 1.82, 24.083], [19.373, 3.751, 24.083], [18.508, -0.497, 24.083], [20.214, 1.434, 24.083], [21.92, 3.365, 24.083], [22.762, 1.048, 24.083], [13.701, 1.691, 26.139], [14.542, -0.626, 26.139], [16.248, 1.305, 26.139], [17.955, 3.236, 26.139], [17.09, -1.012, 26.139], [18.796, 0.919, 26.139], [20.502, 2.85, 26.139], [22.209, 4.781, 26.139], [21.344, 0.533, 26.139], [23.05, 2.464, 26.139], [11.994, -0.24, 26.139], [12.836, -2.557, 26.139]]}, "work_of_adhesion_is_capped": "The calculated work to part is larger than the metal's own work of cohesion, so the work of adhesion is the latter. The work to part is the interface's, and a margin of under about 0.1 J/m² doesn't settle which would break first.", "notes_on_the_results": {"warnings": ["The first layer's atoms have moved sideways against one another by 0.5 Å in rms, so that layer has turned or rearranged under the rest of the film, and the results are for that structure. In PET-MAD this placing takes 3.07 J/m² to part, against a median of 3.06 for all 16."]}, "run_times": ["search of a film's placings with PET-MAD (112 atoms): 116 s on 16 vCPUs (AMD EPYC).", "r²SCAN+rVV10 relaxation of a slab, 5 runs (48 to 112 atoms): 59 to 527 s each on 16 vCPUs (AMD EPYC)."]}